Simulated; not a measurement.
{"formula": "BaMo(PO4)2", "space_group": "P-1", "property": "surface energy and band edges", "of": {"face": "(1 1 0)", "termination": "O, with O at 0.62 Å beneath it as cut"}, "method": {"name": "r²SCAN+U (U = 2.7 eV on Mo) on a slab, with HSE06 for the band edges that are marked so", "program": "dft", "known_error": "Magnets with a gap are untested, and on ten faces of other crystals ionisation energies were on average 0.8 eV too low in r²SCAN and 0.4 eV off in HSE06, and up to 1.7 and 1.1 too low. No slab in those tests had a U."}, "notes": ["Those differ slightly, which adds to the error of any difference between the runs, and can by itself fail a check.", "The slab was started in the crystal's magnetic order, and no other was tried at the face.", "The moments are sizes, for each element's outermost atoms, however deep those lie. Each is within a sphere whose radius is about 0.4 of its atom's shortest bond, so a change in that bond at the face changes the value by that alone.", "The cut isn't flat, but goes round some atoms.", "The cut breaks 4.8 Ba–O (2.79 Å) and 4.8 Mo–O (1.97 Å) bonds per nm², for the two new faces together.", "The slab is bare and stoichiometric. A learned potential (PET-OMat) chose its cut and starting positions, from which r²SCAN+U relaxed it, with its middle held. A reconstruction may have been missed.", "The remaining notes are on the crystal's structure and ground state.", "The gap in r²SCAN+U may be too narrow, but a U on Mo or W can also open a gap in a crystal that is really a metal.", "r²SCAN+U can choose the wrong magnetic order, or give one to a crystal that really has none.", "With a U, an order of the d orbitals can distort a crystal far more than it really does."], "caution": "Some of these results are doubtful; see the notes after them.", "structure": {"cell": {"a": 4.881, "b": 4.901, "c": 7.862, "alpha": 85.58, "beta": 86.2, "gamma": 65.49}, "sites": [["Ba", "1a", 0, 0, 0], ["Mo", "1b", 0, 0, 0.5], ["P", "2i", 0.3691, 0.3729, 0.2896], ["O", "2i", 0.2295, 0.2437, 0.4383], ["O", "2i", 0.2504, 0.714, 0.3097], ["O", "2i", 0.2833, 0.7744, 0.6886], ["O", "2i", 0.3079, 0.3168, 0.1127]], "relaxed_in": "r²SCAN+U (U = 2.7 eV on Mo)", "starting_structure": "a measured one from the Crystallography Open Database", "slab": {"atoms": 120, "thickness_A": 20.5, "surface_cell": {"a": 9.43, "b": 9.52, "gamma": 112.1}}}, "values": {"surface_energy_J_per_m2": 0.73, "ionisation_energy_eV": 6.74, "electron_affinity_eV": 5.0, "ionisation_energy_hse06_eV": 6.84, "electron_affinity_hse06_eV": 4.74, "gap_at_face_eV": 1.74, "tensile_surface_stress_averaged_over_directions_N_per_m": 1.7, "outer_atoms_move_out_from_slab_middle_A": {"O": -0.76}, "moment_within_spheres_of_topmost_atoms_μB": {"Mo": 1.1}, "their_moment_within_spheres_in_the_crystal_μB": {"Mo": 1.11}}, "ground_state": {"method": "r²SCAN+U", "program": "dft", "energy_above_hull_meV_per_atom": 0, "magnetic_order": "antiferromagnetic"}, "notes_on_the_results": {"notes": ["Relaxing moves O atoms by up to 1.3 Å, so the values are of a face that has rearranged, and may no longer end as it was cut.", "In HSE06 the crystal and the slab may have their open shells in different states, so its band edges are less sure.", "In the slab's middle, the orbitals that have a U started from the crystal's own filling. Near its faces they went on from a thinner slab's, which had started from that too. The free atoms were slightly shaken. Some or all of the outer Mo ions ended in another filling than the crystal's. The outer ions' other fillings weren't searched, and one may lie lower.", "The remaining notes are on the crystal's structure and ground state.", "The crystal's relaxation began in space group C2/m with 12 atoms in the primitive cell, and didn't keep that symmetry."]}, "run_times": {"this_property": ["The learned potential PET-OMat, first guess at the structure, which DFT may not use (24 atoms): 17 s on 4 vCPUs (AMD EPYC).", "The learned potential PET-OMat, screening and relaxations of candidate slabs, 3 runs (at most 96 atoms): from 3.0 min (1 face) to 13 min (13 faces) on 16 vCPUs (AMD EPYC), summing to 23 min.", "r²SCAN+U relaxation in a fixed cell, 7 runs (spin-polarised): from 69 s (24 atoms, 54 k-points, 7 steps) to 5.0 min (96 atoms, 4 k-points, cell with vacuum, 8 steps) on 16 vCPUs (AMD EPYC), summing to 23 min.", "r²SCAN+U single point, 8 runs (spin-polarised): from 14 s (24 atoms, 54 k-points) to 3.9 min (120 atoms, 9 k-points, cell with vacuum) on 16 vCPUs (AMD EPYC), summing to 12 min.", "r²SCAN+U single point with band energies, 2 runs (spin-polarised): 16 s (24 atoms, 32 k-points, bands at 1 k-point) and 8.0 min (120 atoms, 9 k-points, bands at 14 k-points, cell with vacuum) on 16 vCPUs (AMD EPYC).", "HSE06 single point with band energies (24 atoms, 32 k-points, bands at 2 k-points, spin-polarised): 90 s on 16 vCPUs (AMD EPYC).", "PBEsol+U single point, 2 runs (24 atoms, 12 k-points, spin-polarised): 12 to 16 s each on 4 vCPUs (AMD EPYC).", "PBEsol+U search for the lowest filling of the orbitals (24 atoms, 12 k-points, spin-polarised, light settings): 65 s on 4 vCPUs (AMD EPYC).", "HSE06 single point with band energies (24 atoms, 32 k-points, bands at 2 k-points, spin-polarised): 13 min on 16 vCPUs (AMD EPYC).", "HSE06 single point (72 atoms, 4 k-points, spin-polarised, cell with vacuum): 75 min on 32 vCPUs (AMD EPYC).", "Together these used 62 vCPU-hours.", "These runs were for 3 cuts of its faces together."]}}